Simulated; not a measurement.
{"formula": "Cs2UCl6", "space_group": "P-3m1", "property": "dielectric response", "method": {"name": "r²SCAN+U (U = 1 eV on uranium) finite displacements for the vibrations and the Born charges, by forces and Berry phases, and HSE06 perturbation theory for the electronic permittivity, at 0 K, in its magnetic order", "program": "dft", "known_error": "In our tests of this method on magnetic insulators in which HSE06 gave a value, most of them with a U, the electronic permittivity was typically 5% from the measured one (12 crystals, whose mean errors reached 10%), and the static one typically 7% (15, many measured at room temperature, whose mean errors reached 21%)."}, "notes": ["Perturbation theory here doesn't take r²SCAN with spin, so the electronic permittivity is HSE06's, on the same structure.", "The indices and the reflectance, at normal incidence, hold well below the gap and above the vibrations, and the polarisability is by Clausius and Mossotti's relation. A single permittivity is a mean over directions, and the single index and the reflectance follow from the mean electronic permittivity. The principal indices are listed lowest first, and the birefringence is their spread.", "Tensors have x along a and y in the plane of a and b, and a Born tensor is that of the atom at its site's listed position, with a row for each direction of the field.", "The listed frequencies are harmonic, at Γ and transverse, with each degenerate set given once. Stability away from Γ wasn't calculated.", "The values leave out spin–orbit coupling.", "The remaining notes are on the crystal's structure and ground state.", "The ground state's moments on uranium are the spins alone, without the orbital moments that spin–orbit coupling brings. The real moments on uranium, and their order, may be quite different, or they may vanish.", "In our tests on UO₂, CeO₂ and CeF₃, the gap in r²SCAN+U was about 1 to 3 eV too narrow (against the measured gaps in Chen and Kaltsoyannis, J. Phys. Chem. C 126, 11426, 2022; Lukens et al., Chemical Science, 2023; and Itoh et al., Journal of Luminescence, 2009).", "With spin–orbit coupling a gap in r²SCAN+U is usually too narrow, so it needn't be nearer the real one than the gap without.", "r²SCAN+U can choose the wrong magnetic order, or give one to a crystal that really has none."], "caution": "The crystal's structure or ground state is in some doubt; see the notes after the results.", "values": {"static_permittivity": 6.92, "electronic_permittivity": 2.77, "ionic_permittivity": 4.15, "refractive_index": 1.66, "principal_refractive_indices": [1.645, 1.673, 1.673], "birefringence": 0.028, "reflectance_below_the_gap": 0.062, "electronic_polarisability_Å3_per_formula_unit": 26.6, "static_permittivity_tensor": [[7.19, 0, 0], [0, 7.19, 0], [0, 0, 6.37]], "electronic_permittivity_tensor": [[2.8, 0, 0], [0, 2.8, 0], [0, 0, 2.7]], "born_charges_e": [{"site": "Cs", "mean": 1.37, "tensor": [[1.39, 0, 0], [0, 1.39, 0], [0, 0, 1.32]]}, {"site": "U", "mean": 4.02, "tensor": [[4.18, 0, 0], [0, 4.18, 0], [0, 0, 3.7]]}, {"site": "Cl", "mean": -1.13, "tensor": [[-1.39, 0.39, 0.58], [0.39, -0.94, -0.33], [0.54, -0.31, -1.06]]}], "infrared_active_frequencies_cm-1": [47, 54, 94, 97, 108, 255, 264], "permittivity_that_each_adds": [0.75, 2.0, 0.0, 0.27, 0.41, 0.51, 0.2], "other_optical_frequencies_cm-1": [38, 43, 45, 54, 91, 116, 127, 220, 301], "highest_polar_longitudinal_frequency_cm-1": 294}, "measured": ["Measured: highest zone-centre phonon 311 cm⁻¹ (single crystal, Raman)."], "structure": {"cell": {"a": 7.533, "c": 6.126}, "sites": [["Cs", "2d", "1/3", "2/3", 0.2669], ["U", "1a", 0, 0, 0], ["Cl", "6i", 0.1673, 0.8327, 0.7597]], "relaxed_in": "r²SCAN+U (U = 1 eV on uranium)", "starting_structure": "a measured one from the Crystallography Open Database"}, "ground_state": {"method": "r²SCAN+U", "program": "dft", "energy_above_hull_meV_per_atom": 0, "magnetic_order": "ferromagnetic", "kind_of_order_is_decided_in_this_method": false}, "notes_on_the_results": {"notes": ["Of the 4.15 that the ions add to the mean permittivity, 2.00 comes from the vibration at 54 cm⁻¹ (kinetic energy 63% Cs, 20% Cl and 18% U), 0.75 from that at 47 cm⁻¹ (62% Cs, 25% U and 13% Cl) and 0.51 from that at 255 cm⁻¹ (78% Cl and 22% U). The polar vibrations' mean frequency, weighted by what each adds and taken over inverse squares, is 61 cm⁻¹.", "The lowest optical vibration's kinetic energy is 100% Cl, and the highest one's 100% Cl.", "The structure's symmetry forbids piezoelectricity.", "For comparison, the crystal was relaxed again and calculated wholly in PBEsol, with a U of 4 eV on uranium. Its volume there is 3.5% smaller. Its gap on the k-mesh is then 3.01 eV. That gives a mean electronic permittivity of 3.03 and a static one of 8.50, with the lowest vibration at 28 cm⁻¹. That relaxation, and any run in PBEsol with phonons or Berry phases, count in this record's times, but not in its values.", "The remaining notes are on the crystal's structure and ground state.", "The magnetic order is undecided, since the lowest states are too close to rank with confidence.", "The gap depends on the order: in r²SCAN+U and on the same k-points, another state, with opposed spins and no net moment, has a gap that is 0.09 eV wider."]}, "run_times": {"this_property": ["r²SCAN+U finite-difference Γ-point phonons with their ground state (9 atoms, 60 k-points, spin-polarised): 4.5 min on 16 vCPUs (AMD EPYC).", "r²SCAN+U single point with Berry-phase polarisation, 6 runs (9 atoms, 80 k-points, spin-polarised): 45 s to 2.2 min each on 4 vCPUs (AMD EPYC), summing to 10 min.", "r²SCAN+U single point with Berry-phase polarisation, 2 runs (9 atoms, 80 k-points, spin-polarised): 54 to 56 s each on 16 vCPUs (AMD EPYC).", "HSE06 single point (9 atoms, 18 k-points, spin-polarised): 76 s on 16 vCPUs (AMD EPYC).", "HSE06 DFPT permittivity and Born charges with their ground state (9 atoms, 18 k-points, 32-point k-mesh for the field's response in a reduced basis, 288-point k-mesh for the sum of the electric susceptibility, 2×2×2 k-mesh for the exact exchange in that response, spin-polarised): 37 min on 32 vCPUs (AMD EPYC).", "PBEsol+U single point, 5 runs (9 atoms, spin-polarised): from 4 s (3×3×3 k-mesh, light settings) to 13 s (150 k-points) on 4 vCPUs (AMD EPYC), summing to 45 s.", "PBEsol+U search for the lowest filling of the orbitals, 2 runs (9 atoms, 9 k-points, spin-polarised, light settings): 3 to 14 s each on 4 vCPUs (AMD EPYC).", "PBEsol+U relaxation (9 atoms, 36 k-points, spin-polarised, 5 steps): 38 s on 4 vCPUs (AMD EPYC).", "PBEsol+U single point with band energies (9 atoms, 150 k-points, bands at 55 k-points, spin-polarised): 15 s on 16 vCPUs (AMD EPYC).", "PBEsol+U single point with band energies (9 atoms, 150 k-points, bands at 50 k-points, spin-polarised): 21 s on 4 vCPUs (AMD EPYC).", "PBEsol+U DFPT Γ-point phonons, permittivity and Born charges with their ground state (9 atoms, 36 k-points, 4×4×4 k-mesh for the field's response in a reduced basis, 8×8×8 k-mesh for the sum of the electric susceptibility, spin-polarised): 2.4 min on 16 vCPUs (AMD EPYC).", "Together these used 23 vCPU-hours."]}}